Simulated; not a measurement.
{"formula": "CrTe2I", "space_group": "C2/m", "property": "orbital make-up of the electronic states", "method": {"name": "r²SCAN+rVV10, with Löwdin's projections of the states", "program": "our DFT code", "known_error": "In our tests on 61 crystals, our DFT code and VASP agreed within 0.05 eV on a centre and 1 point on a share nine times in ten, but another choice of orbitals often changes a share by 10 to 60% of itself, and typically moves a centre by 0.1 eV, or by 0.3 for an early metal's d and 0.7 for a metal's p."}, "notes": ["Our DFT code projects the states on free atoms' orbitals, made orthogonal by Löwdin's method, and our own script averages over energy, so counts and shares are approximate.", "A shell's centre is the mean energy of the middle 80% of its filled states, over all its element's atoms, and its marks are the means around their 10% and 90% points. Its count includes its share of the bonds, so a formally empty shell has one too.", "Energies are from the valence-band top, and states are counted down to −17 eV. A shell may have gaps between its marks, so its centre is a mean and needn't be a level. Weight in a distant band can pull a mark far out, and the centre too.", "The shares of the highest filled and the lowest empty state are means over any states that are degenerate with them. Those within 0.3 eV can differ, since a flatter band nearby can outweigh that state.", "The rest of the states lies in shells that aren't named, such as most elements' outer s, or in no orbital, as between the atoms. Most metals' empty p shells aren't projected on, so their neighbours' counts and shares take in part of that weight.", "These states are calculated without spin–orbit coupling, which would split I 5p and Te 5p, and could mix or swap the make-up of the band edges.", "The remaining notes are on the crystal's structure and ground state.", "The ground state's two gaps alone don't show whether spin–orbit coupling has inverted the bands.", "Without a U, the gap in r²SCAN+rVV10 of a compound with moments on an open d shell can be several times too narrow.", "With spin–orbit coupling a gap in r²SCAN+rVV10 is usually too narrow, unless the bands are inverted, so it needn't be nearer the real one than the gap without.", "r²SCAN+rVV10 can choose the wrong magnetic order, or give one to a crystal that really has none."], "values": {"filled_shells": {"Cr 3d": {"electrons_per_atom": 4.8, "centre_eV": -2.13, "lower_mark_eV": -4.1, "upper_mark_eV": -1.0}, "Te 5s": {"electrons_per_atom": 1.9, "centre_eV": -11.24, "lower_mark_eV": -13.6, "upper_mark_eV": -7.9}, "Te 5p": {"electrons_per_atom": 4.2, "centre_eV": -2.92, "lower_mark_eV": -5.5, "upper_mark_eV": -1.0}, "I 5p": {"electrons_per_atom": 5.3, "centre_eV": -3.13, "lower_mark_eV": -4.8, "upper_mark_eV": -1.4}}, "shares_within_0.3_eV_of_the_valence_band_top_percent": {"Te 5p": 62, "I 5p": 25, "Cr 3d": 9, "Te 5s": 1, "the rest": 2}, "shares_within_0.3_eV_of_the_conduction_band_bottom_percent": {"Te 5p": 69, "Cr 3d": 12, "I 5p": 11, "Te 5s": 3, "the rest": 5}, "shares_of_the_highest_filled_state_percent": {"Te 5p": 64, "I 5p": 28, "Cr 3d": 5, "Te 5s": 1, "the rest": 1}, "shares_of_the_lowest_empty_state_percent": {"Te 5p": 63, "Cr 3d": 19, "I 5p": 12, "Te 5s": 2, "the rest": 4}}, "structure": {"cell": {"a": 13.659, "b": 3.951, "c": 9.454, "beta": 101.2}, "sites": [["Cr", "4i", 0.194, 0, 0.3288], ["Te", "4i", 0.1701, 0, 0.6047], ["Te", "4i", 0.1836, 0, 0.0325], ["I", "4i", 0.4514, 0, 0.7578]], "relaxed_in": "r²SCAN+rVV10", "starting_structure": "a calculated one from the Open Quantum Materials Database"}, "ground_state": {"method": "r²SCAN+rVV10", "program": "our DFT code", "energy_above_hull_meV_per_atom": 22, "magnetic_order": "antiferromagnetic"}, "run_times": {"this_property": ["Our DFT code, r²SCAN+rVV10 single point with density of states (16 atoms, 192 k-points, 675-point k-mesh for the density of states, spin-polarised): 94 s on 16 vCPUs (AMD EPYC)."]}}